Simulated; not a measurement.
{"formula": "CsRb2PuBr6", "space_group": "P2_1/c", "property": "electric field gradients and quadrupole couplings", "method": {"name": "r²SCAN+U (U = 1 eV on Pu)", "program": "dft", "known_error": "In our tests on 74 crystals, none a known magnet or with a U, 83 quadrupole couplings lay typically 10% from the measured ones, but small ones can be far off, and in four salts with nearly degenerate d orbitals Fe's Mössbauer splittings were mostly 1.6 to 3 times too large."}, "notes": ["The gradients are for atoms at rest. Vzz is the tensor's principal value of largest size. A coupling is the size of eQVzz/h, for the isotope's tabulated quadrupole moment Q (Stone, IAEA, INDC(NDS)-0833, 2021). A site's number counts its element's sites in the structure's order.", "Spin–orbit coupling is left out, which can move the gradients at and beside Pu. In our tests it moved some heavy elements' by next to nothing, and Bi's in Bi₂Se₃ by over half.", "The gradients are those of the magnetic state, whose order, uneven filling of the orbitals or slight distortion can give a site a gradient or an asymmetry that the structure's symmetry forbids. Where it makes a site's atoms differ, the largest is given. An NQR line leaves out the hyperfine field of that order, which would split it.", "The remaining notes are on the crystal's structure and ground state.", "With spin–orbit coupling a gap in r²SCAN+U is usually too narrow, so it needn't be nearer the real one than the gap without.", "r²SCAN+U can choose the wrong magnetic order, or give one to a crystal that really has none."], "caution": "The crystal's structure or ground state is in some doubt; see the notes after the results.", "structure": {"cell": {"a": 8.191, "b": 8.978, "c": 14.654, "beta": 128.11}, "sites": [["Cs", "2a", 0, 0, 0], ["Rb", "4e", 0.2647, 0.0756, 0.734], ["Pu", "2d", 0.5, 0, 0.5], ["Br", "4e", 0.1268, 0.0843, 0.2762], ["Br", "4e", 0.2595, 0.6649, 0.0476], ["Br", "4e", 0.4439, 0.2367, 0.0957]], "relaxed_in": "r²SCAN+U (U = 1 eV on Pu)", "starting_structure": "a calculated one from the Alexandria database"}, "values": {"sites": {"Cs": {"Vzz_1e21_V_per_m2": -4.06, "asymmetry": 0.69, "isotope": "133Cs", "quadrupole_coupling_size_MHz": 0.337, "highest_NQR_line_MHz": 0.068}, "Rb": {"Vzz_1e21_V_per_m2": 2.47, "asymmetry": 0.49, "isotope": "87Rb", "quadrupole_coupling_size_MHz": 7.97, "highest_NQR_line_MHz": 4.14}, "Pu": {"Vzz_1e21_V_per_m2": null}, "Br1": {"Vzz_1e21_V_per_m2": 7.51, "asymmetry": 0.51, "Vzz_axis": "towards a neighbouring Pu", "isotope": "79Br", "quadrupole_coupling_size_MHz": 56.1, "highest_NQR_line_MHz": 29.2}, "Br2": {"Vzz_1e21_V_per_m2": 7.13, "asymmetry": 0.39, "Vzz_axis": "towards a neighbouring Pu", "isotope": "79Br", "quadrupole_coupling_size_MHz": 53.2, "highest_NQR_line_MHz": 27.3}, "Br3": {"Vzz_1e21_V_per_m2": 7.31, "asymmetry": 0.44, "Vzz_axis": "towards a neighbouring Pu", "isotope": "79Br", "quadrupole_coupling_size_MHz": 54.6, "highest_NQR_line_MHz": 28.2}}}, "ground_state": {"method": "r²SCAN+U", "program": "dft", "energy_above_hull_meV_per_atom": 24, "magnetic_order": "ferromagnetic", "kind_of_order_is_decided_in_this_method": false}, "notes_on_the_results": {"notes": ["In 10²¹ V/m², Vzz comes out as +10.5 (asymmetry 0.08) at Pu. That isn't given as a value, since the f shell may be partly filled, and this calculation can't be relied on for which of its orbitals are filled.", "By Löwdin's projections, Br1's p orbital along the axis of Vzz holds 1.77 electrons, and the two across it 1.87 each on average; Br2's p orbital along the axis of Vzz holds 1.76 electrons, and the two across it 1.87 each on average; Br3's p orbital along the axis of Vzz holds 1.79 electrons, and the two across it 1.87 each on average. These counts move charge from anions to cations, so they compare only between sites with like neighbours, and to about 0.03 electron. In our tests an imbalance of under 0.2 electron followed the gradient poorly.", "The remaining notes are on the crystal's structure and ground state.", "The ground state's moments on plutonium are the spins alone, without the orbital moments that spin–orbit coupling brings. The real moments on plutonium, and their order, may be quite different, or they may vanish.", "The magnetic order is undecided, since the lowest states are too close to rank with confidence. The spins lie 8.2 Å or more apart and hardly couple, so they would be paramagnetic at all but the lowest temperatures.", "The electrons with a U may settle in several states, and this is the lowest that a search found in this cell."]}, "run_times": {"this_property": ["r²SCAN+U single point with electric field gradients (20 atoms, 54 k-points, spin-polarised): 1.7 min on 16 vCPUs (Intel Xeon).", "r²SCAN+U single point (20 atoms, 54 k-points, spin-polarised): 1.9 min on 16 vCPUs (Intel Xeon).", "Together these used 57 vCPU-minutes."]}}